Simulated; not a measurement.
{"formula": "Sn5Te4S", "space_group": "R3m", "property": "Raman spectrum", "method": {"name": "harmonic modes at Γ, from force constants by displacements in r²SCAN+rVV10, and Born charges and Raman tensors by perturbation theory in r²SCAN, with Placzek's formula for a powder's areas at 532 nm and 300 K, off resonance", "program": "The DFT code, with our own scripts for the modes, their symmetries and their areas", "known_error": "In our tests on 40 insulators, half of 110 measured Raman lines were met within 1.4%, and nine in ten within 7%; none of those crystals had an imaginary mode at Γ."}, "notes": ["Strongest means of largest area. Widths aren't calculated, and a narrow line may stand taller.", "A mode whose frequency is imaginary or zero has no Raman strength.", "Only a few kinds of bond are examined in naming a mode's motion, so it may also stretch others.", "A negative frequency is an imaginary one.", "Stability away from Γ wasn't calculated."], "caution": "Some of these results are doubtful; see the notes after them.", "structure": {"cell": {"a": 4.398, "c": 53.9}, "sites": [["Sn", "3a", 0, 0, 0], ["Sn", "3a", 0, 0, 0.1944], ["Sn", "3a", 0, 0, 0.3886], ["Sn", "3a", 0, 0, 0.5972], ["Sn", "3a", 0, 0, 0.7915], ["Te", "3a", 0, 0, 0.0882], ["Te", "3a", 0, 0, 0.2967], ["Te", "3a", 0, 0, 0.4911], ["Te", "3a", 0, 0, 0.8939], ["S", "3a", 0, 0, 0.6918]], "relaxed_in": "r²SCAN+rVV10", "starting_structure": "a calculated one, made by putting other elements into a structure from the Materials Project or the Crystallography Open Database and relaxing it with the learned potential PET-OMat"}, "values": {"lines_allowed_by_symmetry": 18, "strongest_line_cm-1": null, "strongest_line_percent_of_area": null, "strongest_line_efficiency_1e-9_per_cm_per_sr": null, "total_efficiency_1e-9_per_cm_per_sr": null, "lines": [{"frequency_cm-1": -38, "symmetry": "E", "area_percent_of_strongest": null, "kinetic_energy_and_motion": "Sn 50%, Te 38%; stretches Sn–Te"}, {"frequency_cm-1": 35, "symmetry": "E", "area_percent_of_strongest": null, "kinetic_energy_and_motion": "Sn 75%, Te 25%"}, {"frequency_cm-1": 39, "symmetry": "A1", "area_percent_of_strongest": null, "kinetic_energy_and_motion": "Sn 47%, Te 46%; stretches Sn–Te"}, {"frequency_cm-1": 42, "symmetry": "E", "area_percent_of_strongest": null, "kinetic_energy_and_motion": "Sn 76%, Te 20%"}, {"frequency_cm-1": 53, "symmetry": "A1", "area_percent_of_strongest": null, "kinetic_energy_and_motion": "Te 54%, Sn 46%"}, {"frequency_cm-1": 60, "symmetry": "A1", "area_percent_of_strongest": null, "kinetic_energy_and_motion": "Sn 54%, Te 40%"}, {"frequency_cm-1": 63, "symmetry": "E", "area_percent_of_strongest": null, "kinetic_energy_and_motion": "Sn 84%, Te 15%"}, {"frequency_cm-1": 70, "symmetry": "E", "area_percent_of_strongest": null, "kinetic_energy_and_motion": "Sn 87%"}, {"frequency_cm-1": 92, "symmetry": "E", "area_percent_of_strongest": null, "kinetic_energy_and_motion": "Te 72%, Sn 28%; stretches Sn–Te"}, {"frequency_cm-1": 95, "symmetry": "E", "area_percent_of_strongest": null, "kinetic_energy_and_motion": "Te 68%, Sn 27%; stretches Sn–Te"}, {"frequency_cm-1": 96, "symmetry": "A1", "area_percent_of_strongest": null, "kinetic_energy_and_motion": "Te 69%, Sn 31%"}, {"frequency_cm-1": 105, "symmetry": "E", "area_percent_of_strongest": null, "kinetic_energy_and_motion": "Te 83%, Sn 17%; stretches Sn–Te"}, {"frequency_cm-1": 110, "symmetry": "A1", "area_percent_of_strongest": null, "kinetic_energy_and_motion": "Sn 68%, Te 25%"}, {"frequency_cm-1": 136, "symmetry": "A1", "area_percent_of_strongest": null, "kinetic_energy_and_motion": "Sn 67%, Te 33%"}, {"frequency_cm-1": 138, "symmetry": "A1", "area_percent_of_strongest": null, "kinetic_energy_and_motion": "Sn 63%, Te 37%; stretches Sn–Te"}, {"frequency_cm-1": 139, "symmetry": "A1", "area_percent_of_strongest": null, "kinetic_energy_and_motion": "Sn 56%, Te 44%; stretches Sn–Te"}, {"frequency_cm-1": 145, "symmetry": "E", "area_percent_of_strongest": null, "kinetic_energy_and_motion": "S 75%, Te 21%"}, {"frequency_cm-1": 187, "symmetry": "A1", "area_percent_of_strongest": null, "kinetic_energy_and_motion": "S 78%"}], "optical_modes_by_where_symmetry_allows_them": {"Raman and infrared": "9A1 + 9E"}, "mean_electronic_permittivity": null}, "ground_state": {"method": "r²SCAN+rVV10", "program": "dft", "energy_above_hull_meV_per_atom": 29, "magnetic_order": "none"}, "notes_on_the_results": {"notes": ["Those differ slightly, which adds to the error of any difference between the runs, and can by itself fail a check.", "In r²SCAN+rVV10 the crystal has almost no gap, so any laser would be in resonance.", "In r²SCAN+rVV10 the gap is only 0.10 eV, just under our limit of 0.1 eV, below which the response to a field may not be converged.", "In r²SCAN+rVV10 the least direct gap is only 0.12 eV, under our limit of 0.7 eV, below which a response of third order depends strongly on the gap, and may not be converged. So the lines' areas, the permittivity and any longitudinal frequency are unsettled, and nothing that rests on them counts as a value.", "Its lines under 50 cm⁻¹ aren't counted among the strongest, in the shares or in the efficiencies. They lie close to the laser's own line, and their areas go nearly as the inverse square of an unsure frequency. As calculated, and in percent of the strongest line above 50 cm⁻¹, those areas are 103 at 35, 1132 at 39 and 1015 at 42 cm⁻¹.", "By the unsettled areas, the line of largest area above 50 cm⁻¹, at 187 cm⁻¹ and of symmetry A1, has an efficiency of 594076 × 10⁻⁹ per cm and steradian, and 37% of the area of all the transverse lines above 50 cm⁻¹. Together, they have 1592142 × 10⁻⁹ per cm and steradian.", "For the three strongest lines above 50 cm⁻¹ by the unsettled areas, the sites with at least 15% of the kinetic energy are: S (78%) in the A1 line at 187 cm⁻¹; Sn1 (34%) and Sn4 (24%) in the A1 line at 110 cm⁻¹; Sn4 (30%), Sn5 (23%) and Sn2 (23%) in the E line at 70 cm⁻¹. An element's sites are numbered in the structure's order.", "With a least direct gap of only 0.12 eV in r²SCAN+rVV10, the Raman strengths are rough, and in our test a gap of 1.2 eV gave ZnO the wrong strongest line. They grow fast as a gap narrows, so any error in the gap shows in them, and a laser of 2.33 eV that is near the real gap, or above it, gives other strengths, by resonance.", "An imaginary frequency means that in r²SCAN+rVV10 the crystal would distort along that vibration. Moving the atoms along the vibration at 38i cm⁻¹ would lower the space group to Cm, or further, depending on how its components are combined.", "Polar modes are given at their transverse frequencies, with only the Raman area that is scattered within about 15 cm⁻¹ of those. Their longitudinal and oblique waves scatter at other frequencies, up to 194 cm⁻¹, and are left out of the lines, the total and the shares.", "Spin–orbit coupling, which this spectrum leaves out, closes the crystal's calculated gap, and if it closes the real one these values don't hold.", "The remaining notes are on the crystal's structure and ground state.", "In r²SCAN+rVV10, a gap as narrow as this crystal's is often half the real one, or less."]}, "run_times": {"this_property": ["r²SCAN+rVV10 finite-difference Γ-point phonons with their ground state (10 atoms, 361 k-points): 9.9 min on 16 vCPUs (AMD EPYC).", "r²SCAN+rVV10 finite-difference Γ-point phonons with their ground state, 2 runs (10 atoms): 97 s (169 k-points) and 7.2 min (675 k-points) on 16 vCPUs.", "r²SCAN DFPT permittivity and Born charges with their ground state (10 atoms, 169 k-points, 968-point k-mesh for the density and further k-points of its own for the field's response): 8.7 min on 16 vCPUs (Intel Xeon).", "r²SCAN DFPT Raman tensors and χ⁽²⁾ with their ground state (10 atoms, 49 k-points, 784-point k-mesh for the density and further k-points of its own for the field's response): 49 min on 16 vCPUs (AMD EPYC).", "Together these used 20 vCPU-hours."]}}